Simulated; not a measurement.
{"formula": "La2ZnPdO6", "space_group": "P2_1/c", "property": "point defect", "of": {"defect": "Pd on La's site"}, "method": {"name": "HSE06 supercell at one k-point, with the atoms held where r²SCAN left them after a search in PBEsol, and corrected for its size", "program": "VASP 6.6.1, with our DFT code for the band gap and the permittivities, and pydefect 0.10.1 for the correction"}, "notes": ["Charges from +3 to −1 were calculated, in a supercell of 80 atoms whose images lie 11.2 Å apart. There, at one mean-value k-point, away from Γ, VASP relaxed 20 defect structures with PBEsol, and then, with r²SCAN, the best at each charge that the defect held. A relaxation stops, often at its first step in the second functional, once it is predicted to gain under 4 meV more in the first or 8 meV in the second, and that gain is counted. One that runs out of steps may have up to 50 meV left. The size correction (after Kumagai and Oba) uses a static permittivity of 22 to 23 by axis.", "VASP then ran HSE06 on five of the defect's structures and on the perfect cell, with the atoms held. Those are the states that were stable in r²SCAN or might become so, with any other spin that lay lowest in PBEsol but that neither of the two could hold, and the hybrid hasn't tested any other charge. The valence-band top is the perfect cell's highest level, moved by r²SCAN's step from its k-point to the true top, and the gap of 2.9 eV is HSE06's by our DFT code.", "Where Pd has a partly filled d or f shell, its levels are less sure, since its structures and spins come from semilocal functionals, and a hybrid too can misplace such a shell.", "Each charge's spin was chosen at a k-point that splits degenerate levels, and in PBEsol unless another came close there, so a higher one may be the true one. Only the nearest neighbours are listed, so longer bonds may be left out.", "In such a compound of Pd, HSE06's gap may be too wide as well as too narrow, and the levels' depths err with it.", "The remaining notes are on the crystal's structure and ground state.", "The gap of an oxide of Zn, Cd, In or tetravalent Sn in r²SCAN is often half the real one."], "caution": "Some of these results are doubtful; see the notes after them.", "values": {"host_band_gap_eV": 2.94, "stable_charges": [1, 0, -1], "transition_levels": [{"charges": "+1/0", "above_valence_band_eV": 0.9, "below_conduction_band_eV": 2.04}, {"charges": "0/-1", "above_valence_band_eV": 1.37, "below_conduction_band_eV": 1.57}]}, "structure": {"cell": {"a": 5.583, "b": 5.652, "c": 9.673, "beta": 125.22}, "sites": [["La", "4e", 0.2594, 0.0451, 0.7496], ["Zn", "2a", 0, 0, 0], ["Pd", "2d", 0.5, 0, 0.5], ["O", "4e", 0.169, 0.0186, 0.253], ["O", "4e", 0.2573, 0.7064, 0.0448], ["O", "4e", 0.3409, 0.213, 0.0456]], "relaxed_in": "r²SCAN", "starting_structure": "a calculated one from the Alexandria database"}, "ground_state": {"method": "r²SCAN", "program": "our DFT code", "energy_above_hull_meV_per_atom": 0, "magnetic_order": "none"}, "notes_on_the_results": {"notes": ["As the Fermi level rises through the gap, the defect's charge goes from +1 to 0, then −1. (+1/0) lies 0.90 eV above the valence-band top and 2.04 eV below the conduction-band bottom. (0/−1) lies 1.37 eV above the valence-band top and 1.57 eV below the conduction-band bottom.", "Counting from the valence-band top, the study from r²SCAN's energies, in the same gap, has (+1/0) at 1.33 eV; (0/−1) at 1.75 eV.", "At a charge of +1, it has 6 O at 2.06 to 2.29 Å, where La had 8 O at 2.40 to 2.79 Å (of which 2 O are now 3.23 to 3.35 Å away), and lies 0.5 Å off the site. At a charge of 0, with one unpaired electron and 64% of the atoms' spin on one Pd, it has 5 O at 2.07 to 2.37 Å, where La had 8 O at 2.40 to 2.79 Å (of which 3 O are now 2.82 to 3.36 Å away), and lies 0.6 Å off the site. At a charge of −1, it has 4 O at 2.04 to 2.09 Å, where La had 8 O at 2.40 to 2.79 Å (of which 4 O are now 3.24 to 3.57 Å away), and lies 0.9 Å off the site.", "At a charge of +3, HSE06 leaves a force of 0.9 eV/Å, net of any in the perfect cell, on an atom of a localised state that misses being stable by 0.46 eV, so that state might gain up to some tenths of an eV by relaxing."], "on_the_method": {"known_error": "This sort of defect wasn't checked systematically, but donors' levels deeper than 0.1 eV were 0.3 eV from measured ones on average, and anion vacancies' 0.5 eV."}}, "run_times": {"this_property": ["Our DFT code, r²SCAN single point (20 atoms, 36 k-points): 16 s on 4 vCPUs (Intel Xeon).", "Our DFT code, HSE06 single point (20 atoms, 32 k-points): 1.9 min on 16 vCPUs (Intel Xeon).", "Our DFT code, r²SCAN single point with band energies (20 atoms, 72 k-points, bands at 4 k-points): 24 s on 4 vCPUs (Intel Xeon).", "Our DFT code, r²SCAN DFPT Γ-point phonons, permittivity and Born charges with their ground state (20 atoms, 75 k-points, further k-points of its own for the field's response): 82 s on 16 vCPUs (Intel Xeon).", "pydefect, finite-size charge corrections, 25 runs: 1 to 3 s each on 4 vCPUs (AMD EPYC), summing to 47 s.", "Its runs, timed or not, include those on the perfect crystal, and the semilocal search for the defect's structures."]}}